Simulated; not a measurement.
{"material": "amorphous Ge₂₉Se₇₁", "family": "infrared chalcogenide glasses", "design": {"base": "Se", "second": "Ge", "second_percent": 29, "third": null, "third_percent": 0, "fourth": null, "fourth_percent": 0}, "nominal_atomic_percent": {"Ge": 29.0, "Se": 71.0}, "method": "One cell of this glass, which learned potentials quenched from the melt and DFT then relaxed. One cell's values scatter about the glass's. The melts were cooled under a load, which was chosen to bring six trial glasses near their measured densities. So fast a quench leaves more disorder than a real glass has, and the composition may really crystallise or unmix. VASP then calculated the cells in r²SCAN+rVV10 at one k-point, without spin. A cell counts as relaxed if no force is over 0.15 eV/Å. A learned potential proposes how the ions follow a strain or a field, and directions in which it slides are pinned. That can leave one cell's modulus a fifth too high. The moduli are Voigt's averages, an upper bound. Neighbours are counted within 0.4 Å of the sum of their covalent radii but not across four-membered rings, and their means are over the atoms. The mean bond length averages each kind of bond's median. The formation energy is from the elements' crystals and molecules, whose runs had their own cutoff and k-meshes, with no correction. The electrons' responses are plain r²SCAN's. The spectrum is of independent electrons on a finer mesh, with the empty bands raised by HSE06's shift. Tauc's line is fitted where α is 100,000 to 400,000 per cm. The index is at 1550 nm, from that spectrum alone. The index leaves out the defects' absorption, below the Tauc gap or under 0.25 eV in r²SCAN. A nearly gapless cell's index can be a fifth from the others'.", "check_against_measurements": {"summary": "Against measurements on chalcogenide films and glasses, this method's mean error, and its root-mean-square error in a change, were: density 3% low and 4% (32 cases, and 1 with no value); Young's modulus 14% low and 20% (32 cases); index 7% high and 11% (18 cases); dielectric constant κ 4% high and 24% (8 cases, and 2 with no value); Tauc gap 22% low and 29% (27 cases). Over amorphous materials of all sorts, they were 1% high and 2% for 50 bond lengths, and 1% high and 13% for 53 coordination numbers. Between like materials the Tauc gap did no better than predicting no change. There were too few cases to judge dielectric constant κ. No formation energy or thermal conductivity was compared.", "properties": {"density": {"bar": "met", "least_change_taken_as_resolved": "10%"}, "Young's modulus": {"bar": "missed, with an error in a change of 20%, against a bar of 13% and 44% for predicting no change", "least_change_taken_as_resolved": "22%"}, "refractive index": {"bar": "missed, with an error in a change of 11%, against a bar of 3.5% and 22% for predicting no change", "least_change_taken_as_resolved": "13%"}, "mean bond length": {"bar": "missed, with an error in a change of 2.7% among films, against a bar of 2% and 22% for predicting no change", "least_change_taken_as_resolved": "4%"}, "mean coordination number": {"bar": "missed, with an error in a change of 13% (15% among films), against a bar of 10% and 69% for predicting no change", "least_change_taken_as_resolved": "17%"}}, "failed": {"Tauc gap, between like materials": "an error in a change of 29%, against a bar of 9% and 24% for predicting no change"}}, "atoms_in_the_cell": {"Ge": 29, "Se": 71}, "density_g_per_cm3": 4.086, "youngs_modulus_gpa": 15.33, "mean_coordination": 2.6, "mean_bond_length_angstrom": 2.378, "formation_energy_ev_per_atom": -0.171, "static_dielectric_constant": 7.586, "refractive_index": 2.411, "tauc_gap_ev": 1.522, "bulk_modulus_gpa": 10.451, "shear_modulus_gpa": 6.105, "electronic_dielectric_constant": 5.741, "hse06_gap_between_levels_at_gamma_ev": 1.536, "failures": [], "structure_from_the_learned_potential": {"cubic_cell_side_angstrom": 14.52, "positions_angstrom": {"Ge": [[6.125, 9.547, 2.451], [12.902, 11.679, 6.32], [2.423, 12.544, 0.986], [13.754, 13.812, 1.407], [10.47, 8.353, 1.036], [7.268, 7.246, 10.313], [7.742, 0.878, 4.012], [3.256, 2.004, 10.756], [11.959, 13.951, 12.803], [3.406, 4.399, 13.196], [13.729, 4.277, 3.501], [5.172, 4.301, 5.393], [6.51, 10.489, 10.952], [8.032, 13.844, 10.583], [1.958, 11.192, 6.593], [12.056, 8.726, 7.578], [4.197, 9.096, 8.751], [10.24, 5.702, 8.646], [5.611, 6.972, 3.906], [13.45, 5.433, 6.952], [0.949, 13.841, 7.326], [12.775, 7.94, 13.285], [7.271, 2.216, 0.766], [10.224, 14.508, 1.515], [11.458, 5.435, 0.857], [7.997, 0.286, 7.769], [8.534, 3.518, 6.493], [14.223, 11.304, 13.468], [1.638, 3.801, 5.02]], "Se": [[4.462, 0.514, 13.845], [7.752, 10.263, 0.834], [2.203, 8.883, 10.094], [11.339, 0.899, 11.044], [6.666, 14.381, 5.843], [12.157, 4.255, 8.616], [8.533, 5.184, 10.241], [8.64, 13.495, 2.924], [3.901, 14.383, 11.639], [14.473, 2.245, 4.448], [10.88, 11.257, 5.147], [3.622, 2.573, 4.873], [9.217, 5.815, 6.513], [4.792, 3.665, 11.427], [6.649, 7.232, 12.615], [4.502, 4.359, 0.803], [12.407, 10.841, 8.474], [2.509, 10.564, 2.329], [6.748, 4.445, 0.121], [9.644, 1.994, 7.912], [4.731, 13.068, 0.934], [10.979, 5.067, 13.087], [4.83, 7.704, 1.783], [9.68, 10.256, 2.211], [1.258, 5.458, 3.351], [9.114, 1.206, 11.645], [0.106, 10.49, 5.241], [12.834, 12.045, 11.72], [2.634, 13.318, 5.74], [6.85, 0.631, 13.577], [5.5, 7.084, 8.703], [12.817, 7.479, 1.215], [9.205, 12.978, 8.723], [6.276, 0.395, 9.401], [10.249, 13.067, 14.178], [13.043, 5.833, 12.265], [1.912, 6.647, 10.632], [9.633, 2.251, 0.937], [4.587, 11.317, 3.143], [4.005, 6.372, 5.562], [1.034, 2.644, 11.32], [6.734, 4.922, 3.724], [1.291, 11.97, 8.748], [14.13, 7.619, 7.419], [5.948, 1.635, 2.648], [10.607, 8.903, 13.233], [1.664, 2.823, 13.578], [12.7, 3.576, 1.509], [3.375, 1.664, 8.418], [1.201, 4.697, 7.18], [3.542, 9.451, 6.448], [6.297, 3.512, 7.309], [13.237, 13.993, 6.488], [13.487, 11.43, 1.18], [13.601, 0.605, 13.974], [10.953, 8.896, 5.436], [10.942, 7.789, 9.423], [5.051, 11.248, 9.27], [5.286, 9.143, 12.522], [12.132, 14.512, 2.959], [1.398, 14.325, 2.178], [8.358, 9.337, 10.04], [0.219, 9.092, 12.84], [1.054, 1.538, 8.089], [7.318, 12.292, 12.23], [12.164, 5.305, 4.92], [9.495, 6.332, 1.86], [9.215, 2.709, 4.337], [7.086, 8.748, 4.453], [1.836, 12.265, 13.241], [2.607, 6.604, 12.938]]}}, "structure_relaxed_by_dft": {"cubic_cell_side_angstrom": 14.635, "positions_angstrom": {"Ge": [[5.822, 9.536, 2.354], [13.082, 11.662, 6.271], [2.374, 12.884, 0.898], [13.863, 14.039, 1.368], [11.157, 8.838, 1.774], [7.316, 7.31, 10.392], [7.818, 0.964, 4.007], [3.302, 2.051, 10.817], [11.996, 13.965, 12.92], [3.578, 4.473, 13.228], [13.787, 4.146, 3.584], [5.116, 4.326, 5.481], [6.522, 10.537, 11.072], [7.969, 13.947, 10.639], [2.034, 11.205, 6.62], [12.119, 8.725, 7.513], [4.29, 9.137, 8.758], [10.271, 5.771, 8.723], [5.354, 7.07, 4.051], [13.462, 5.363, 7.033], [0.981, 13.84, 7.41], [13.174, 8.03, 13.608], [7.41, 2.252, 0.779], [10.3, 14.587, 1.552], [11.933, 5.636, 0.94], [7.978, 0.32, 7.786], [8.568, 3.573, 6.522], [14.412, 11.431, 13.554], [1.576, 3.725, 5.202]], "Se": [[4.562, 0.618, 13.973], [7.356, 10.047, 0.64], [2.215, 8.782, 9.942], [11.337, 0.672, 11.067], [6.678, 14.587, 5.824], [12.138, 4.27, 8.754], [8.604, 5.279, 10.369], [8.733, 13.635, 3.041], [4.025, 14.589, 11.77], [14.53, 2.151, 4.65], [11.1, 11.241, 5.02], [3.6, 2.541, 5.015], [9.256, 5.865, 6.582], [4.889, 3.711, 11.414], [6.569, 7.268, 12.659], [4.722, 4.506, 0.703], [12.531, 10.839, 8.421], [2.286, 10.9, 2.212], [6.979, 4.493, 0.079], [9.663, 1.997, 7.923], [4.724, 13.208, 0.966], [11.245, 5.3, 13.294], [4.159, 7.845, 2.146], [9.191, 10.382, 2.09], [1.213, 5.36, 3.523], [9.158, 1.123, 11.75], [0.213, 10.409, 5.3], [12.932, 12.089, 11.832], [2.652, 13.37, 5.799], [6.96, 0.614, 13.742], [5.655, 7.17, 8.665], [13.811, 7.085, 1.073], [9.146, 13.095, 8.76], [6.252, 0.439, 9.421], [10.34, 13.083, 14.363], [13.131, 6.118, 12.173], [2.003, 6.562, 10.565], [9.766, 2.241, 1.043], [4.447, 11.497, 3.016], [3.901, 6.348, 5.812], [1.122, 2.73, 11.475], [6.537, 5.046, 3.732], [1.35, 11.928, 8.79], [14.174, 7.555, 7.439], [6.016, 1.732, 2.636], [11.165, 9.16, 13.902], [1.845, 2.879, 13.702], [12.802, 3.511, 1.581], [3.319, 1.739, 8.457], [1.08, 4.591, 7.383], [3.76, 9.615, 6.429], [6.335, 3.542, 7.354], [13.404, 13.983, 6.491], [13.699, 11.645, 1.178], [13.557, 0.677, 14.034], [11.262, 8.894, 5.255], [10.969, 7.891, 9.399], [5.093, 11.294, 9.358], [5.136, 9.104, 12.42], [12.227, 14.61, 2.971], [1.377, 0.046, 2.11], [8.419, 9.408, 10.241], [0.484, 9.271, 13.019], [1.01, 1.42, 8.211], [7.296, 12.401, 12.319], [12.211, 5.214, 4.995], [10.102, 6.518, 2.072], [9.213, 2.863, 4.34], [6.959, 8.805, 4.304], [1.754, 12.698, 13.258], [2.547, 6.585, 12.894]]}}, "run_times": ["melt and quench on a learned NEP in LAMMPS, and an anneal on PET-MAD-S 1.6, 6 runs (100 atoms): 1,033 to 1,195 s each on 4 vCPUs (AMD EPYC).", "r²SCAN+rVV10 relaxation in VASP, 6 runs (100 atoms): 370 to 1,486 s each on 16 vCPUs (AMD EPYC, Intel Xeon).", "r²SCAN response to a field in VASP, 4 runs (100 atoms): 935 to 3,420 s each on 16 vCPUs (AMD EPYC, Intel Xeon).", "r²SCAN+rVV10 force constants in VASP, 4 runs (100 atoms): 425 to 513 s each on 16 vCPUs (AMD EPYC, Intel Xeon).", "r²SCAN+rVV10 elastic constants in VASP, 6 runs (100 atoms): 825 to 1,074 s each on 16 vCPUs (AMD EPYC, Intel Xeon).", "HSE06 levels in VASP, 4 runs (100 atoms): 151 to 190 s each on 16 vCPUs (Intel Xeon).", "r²SCAN optical spectrum in VASP, 4 runs (100 atoms): 423 to 475 s each on 16 vCPUs (Intel Xeon)."]}